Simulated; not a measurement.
{"formula": "Y4CuIn3", "space_group": "P4/mmm", "property": "electric field gradients and quadrupole couplings", "method": {"name": "r²SCAN", "program": "dft", "known_error": "In our tests on 74 crystals, none a known magnet or with a U, 83 quadrupole couplings lay typically 10% from the measured ones, but small ones can be far off, and in four salts with nearly degenerate d orbitals Fe's Mössbauer splittings were mostly 1.6 to 3 times too large."}, "notes": ["The gradients are for atoms at rest. Vzz is the tensor's principal value of largest size. A coupling is the size of eQVzz/h, for the isotope's tabulated quadrupole moment Q (Stone, IAEA, INDC(NDS)-0833, 2021). A site's number counts its element's sites in the structure's order.", "Spin–orbit coupling is left out, which can move the gradients at and beside In. In our tests it moved some heavy elements' by next to nothing, and Bi's in Bi₂Se₃ by over half.", "The gradients are those of the magnetic state, whose order, uneven filling of the orbitals or slight distortion can give a site a gradient or an asymmetry that the structure's symmetry forbids. Where it makes a site's atoms differ, the largest is given. An NQR line leaves out the hyperfine field of that order, which would split it."], "caution": "The crystal's structure or ground state is in some doubt; see the notes after the results.", "structure": {"cell": {"a": 3.531, "c": 16.09}, "sites": [["Y", "2g", 0, 0, 0.1044], ["Y", "2g", 0, 0, 0.3675], ["Cu", "1c", 0.5, 0.5, 0], ["In", "1d", 0.5, 0.5, 0.5], ["In", "2h", 0.5, 0.5, 0.2355]], "relaxed_in": "r²SCAN", "starting_structure": "a calculated one from the Alexandria database"}, "values": {"sites": {"Y1": {"Vzz_1e21_V_per_m2": 0.74, "asymmetry": 0.0}, "Y2": {"Vzz_1e21_V_per_m2": 0.19, "asymmetry": 0.0}, "Cu": {"Vzz_1e21_V_per_m2": 1.67, "asymmetry": 0.0, "Vzz_axis": "along c", "isotope": "63Cu", "quadrupole_coupling_size_MHz": 8.9, "highest_NQR_line_MHz": 4.45}, "In1": {"Vzz_1e21_V_per_m2": -10.4, "asymmetry": 0.0, "isotope": "115In", "quadrupole_coupling_size_MHz": 194, "highest_NQR_line_MHz": 32.3}, "In2": {"Vzz_1e21_V_per_m2": -10.1, "asymmetry": 0.0, "isotope": "115In", "quadrupole_coupling_size_MHz": 189, "highest_NQR_line_MHz": 31.5}}}, "ground_state": {"method": "r²SCAN", "program": "dft", "energy_above_hull_meV_per_atom": 39, "magnetic_order": "antiferromagnetic", "kind_of_order_is_decided_in_this_method": false}, "notes_on_the_results": {"notes": ["By Löwdin's projections, Cu's d orbitals hold 9.70 electrons, and dxy + dx²−y² − (dxz + dyz)/2 − dz² is −0.03, with z along the axis of Vzz. These counts move charge from anions to cations, so they compare only between sites with like neighbours, and to about 0.03 electron. A positive imbalance makes Vzz more positive, but uneven p orbitals, which aren't counted, often outweigh it.", "At Y1, Y2, In1 and In2, a coarser mesh of k-points may change the gradient by up to a quarter, or by 0.04 × 10²¹ V/m² where it is small.", "The remaining notes are on the crystal's structure and ground state.", "The magnetic order is undecided, since the lowest states are too close to rank with confidence. Only some starts reach its moments, and DFT often gives such a metal moments that the real one lacks, so this one's may not be real."]}, "run_times": {"this_property": ["r²SCAN single point with electric field gradients, 2 runs (16 atoms, spin-polarised): 52 s (242 k-points) and 66 s (484 k-points) on 16 vCPUs (AMD EPYC).", "r²SCAN single point (16 atoms, 242 k-points, spin-polarised): 58 s on 16 vCPUs (AMD EPYC).", "Together these used 47 vCPU-minutes."]}}